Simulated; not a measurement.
{"formula": "Sr2O(CN2)", "space_group": "R-3m", "property": "point defect", "of": {"defect": "N vacancy"}, "method": {"name": "r²SCAN supercell at one k-point, searched from several starting structures in PBEsol, corrected for its size, and set against HSE06's band edges", "program": "VASP 6.6.1, with our DFT code for the band edges and the permittivity, and pydefect 0.10.1 for the correction", "known_error": "Seven anion vacancies' levels were 0.6 eV from measured ones on average; formation energies were 0.5 eV off for Schottky and Frenkel pairs, nearly all in halides, and a like calculation of neutral oxygen vacancies was 0.8 eV off."}, "notes": ["Charges from +3 to −3 were calculated, in a supercell of 48 atoms whose images lie 9.9 Å apart. There, at one mean-value k-point, away from Γ, VASP relaxed 15 defect structures with PBEsol, and then, with r²SCAN, the best at each charge that the defect held. A relaxation stops, often at its first step in the second functional, once it is predicted to gain under 4 meV more in the first or 8 meV in the second, and that gain is counted. One that runs out of steps may have up to 50 meV left. The size correction (after Kumagai and Oba) uses a static permittivity of 10.6 to 11.8 by axis.", "The remaining notes are on the crystal's structure and ground state.", "The gap in r²SCAN is typically 20 to 30% too narrow, by our tests."], "caution": "Some of these results are doubtful; see the notes after them.", "values": {"host_band_gap_eV": 4.91, "stable_charges": [1, 0, -1, -3], "further_charges_may_be_stable": true, "transition_levels": [{"charges": "+1/0", "above_valence_band_eV": 3.86, "below_conduction_band_eV": 1.05}, {"charges": "0/-1", "above_valence_band_eV": 4.41, "below_conduction_band_eV": 0.5}, {"charges": "-1/-3", "above_valence_band_eV": 4.88, "below_conduction_band_eV": 0.03}], "formation_energy_with_fermi_level_at_valence_band_top_eV": {"+1": -2.29, "0": 1.57, "-1": 5.98, "-2": 10.95, "-3": 15.75}, "formation_energy_with_fermi_level_in_mid_gap_eV": 0.16, "growth_for_these_energies": {"favours_the_defect": "most", "chemical_potentials_from_elements_at_0_K_eV": {"N": -1.8}, "in_equilibrium_with": ["the phases into which the crystal would decompose, in its place", "solid SrCN₂ from the Materials Project", "solid Sr₂C₃ from our own calculations", "solid Sr₂N from the Materials Project"]}, "opposite_growth": {"chemical_potentials_from_elements_at_0_K_eV": {"N": -1.03}, "in_equilibrium_with": ["the phases into which the crystal would decompose, in its place", "N₂ gas at 1000 K and 1 bar"], "adds_to_formation_energy_eV": 0.77}, "unpaired_electrons": {"+1": 0, "0": 1, "-1": 0, "-3": 0}, "capture_of_a_carrier": {"charge_before": 0, "captures": "hole", "zero_phonon_line_eV": 3.86, "relaxation_energy_eV": 1.18, "mean_phonon_energy_meV": 81, "huang_rhys_factor": null, "classical_barrier_to_nonradiative_capture_eV": 1.54, "emission_peak_if_radiative_eV": 2.69, "emission_width_at_300_K_eV": 0.76}}, "structure": {"cell": {"a": 3.806, "c": 24.217}, "sites": [["Sr", "6c", 0, 0, 0.2268], ["C", "3a", 0, 0, 0], ["O", "3b", 0, 0, 0.5], ["N", "6c", 0, 0, 0.0507]], "relaxed_in": "r²SCAN", "starting_structure": "a calculated one, made by putting other elements into a structure from the Materials Project or the Crystallography Open Database and relaxing it with the learned potential PET-OMat"}, "ground_state": {"method": "r²SCAN", "program": "our DFT code", "energy_above_hull_meV_per_atom": 27, "magnetic_order": "none"}, "notes_on_the_results": {"notes": ["Aligned by the mean electrostatic potential, HSE06's valence-band top lies 0.56 eV below r²SCAN's, and its conduction-band bottom 0.32 eV above r²SCAN's, whose gap is 4.03 eV with the supercell's settings. Unless it is said below, a deep level stays put while those edges move, so its depth changes by that edge's shift.", "The level (−1/−3) takes more than one electron at once, but there the charge −2 lies 0.08 eV higher, so near that a negative U isn't shown.", "At a charge of +1, its nearest C (at first 1.23 Å away) moves about 0.4 Å inwards. At a charge of 0, with one unpaired electron and 81% of the atoms' spin on one N, one C and three Sr, its nearest C (at first 1.23 Å away) moves about 0.15 Å inwards. At a charge of −1, its nearest C (at first 1.23 Å away) moves about 0.2 Å inwards. At a charge of −3, one N atom nearby moves 1.0 Å, to lie between two empty sites, and then has 1 C at 1.42 Å.", "These energies put the crystal 27 meV per atom above its competing phases of other formulas, which is within the functional's error, so it is taken as level with them, which narrows the chemical potentials' range or fixes them.", "At a charge of 0 the defect can capture a hole from the valence-band top, which frees 3.86 eV. The atoms then move, by 3.9 amu^½ Å in mass-weighted distance, and give 1.18 eV to phonons, so the emission peaks at 2.69 eV. Of that relaxation, 0.50 eV is the correction for the cell's size, mostly for the ions' polarisation beyond it. The motion and its forces are only those within the cell. By the forces that set off that motion, the phonons' mean energy is 81 meV, and so the Huang–Rhys factor is 15. That makes the band 0.72 eV wide at half its height in the cold, and 0.76 eV at 300 K. The two states' parabolas cross 1.5 eV up, which is the classical barrier to capture without light. Any error in HSE06's gap passes into these energies. Stiff modes rule the phonons' mean energy, and far softer ones the atoms' motion, so that Huang–Rhys factor can't be trusted. The hole is taken from its band's edge, though by this method it first traps itself in this crystal, by 0.50 eV, which would lower the zero-phonon line by as much. In our tests in GaN, this method's emission peaks were 0.15 to 0.9 eV too low.", "That near the conduction-band bottom, and at so high a charge, (−1/−3) may not lie in the gap at all, given the error of the correction for the cell's size.", "With the Fermi level at the valence-band top, O on N's site and a distant vacancy of O together cost 1.7 eV less, so there this vacancy may turn into such a pair.", "N₂ and O₂ are taken as no richer than at 1000 K and 1 bar, and all else is at 0 K. With the Fermi level less than 2.29 eV above the valence-band top its energy is below zero, so it would form until it had pushed the Fermi level back.", "The level (−1/−3) lies inside r²SCAN's own conduction band, and would leave the gap if it moved with that edge to HSE06's. Only the nearest neighbours are listed, so longer bonds may be left out. HSE06 often makes so wide a gap too narrow, by a few tenths of an eV or, in the widest, by over 2 eV, so levels may lie further from one edge or both than is given, and one just inside the true gap may be missed. The edges' error also passes into the formation energies of charged states, and of those with a shallow or localised carrier."]}, "run_times": {"this_property": ["Our DFT code, r²SCAN single point (6 atoms, 100 k-points): 4 s on 4 vCPUs (AMD EPYC).", "Our DFT code, HSE06 single point with band energies (6 atoms, 50 k-points, bands at 2 k-points): 16 s on 16 vCPUs (AMD EPYC).", "Our DFT code, r²SCAN single point with band energies (6 atoms, 256 k-points, bands at 4 k-points): 6 s on 4 vCPUs (AMD EPYC).", "Our DFT code, r²SCAN DFPT Γ-point phonons, permittivity and Born charges with their ground state (6 atoms, 100 k-points, further k-points of its own for the field's response): 22 s on 4 vCPUs (AMD EPYC).", "pydefect, finite-size charge corrections, 20 runs: 2 to 4 s each on 4 vCPUs, summing to 44 s.", "Its runs, timed or not, include those on the perfect crystal, and any on an element, but not those behind its hull of competing phases."]}}